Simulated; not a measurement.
{"formula": "C6H15N3O7", "space_group": "C2/c", "property": "spin–orbit splittings at the band edges", "method": {"name": "r²SCAN with spin–orbit coupling", "program": "dft", "known_error": "In our tests on 11 semiconductors with no atom heavier than tellurium, r²SCAN's split-off energies were typically 5% under the measured ones (in Carrier and Wei, arXiv:cond-mat/0403409), while its gaps are usually too narrow, and its spin splittings have had only one test against measurement (Sakano et al., arXiv:1205.3005)."}, "notes": ["The bands, and so the gap, were made self-consistent with spin–orbit coupling, with no atom moved.", "The crystal has an inversion, which with time reversal keeps every level twofold, so no band's spins are split.", "Coordinates of k are in the reciprocal axes of the conventional cell.", "The remaining notes are on the crystal's structure and ground state.", "In a crystal of molecules, the gap in r²SCAN+rVV10 was typically 35 to 45% narrower than by G₀W₀ in our tests."], "values": {"r²SCAN_gap_without_the_coupling_eV": 4.15, "r²SCAN_gap_with_the_coupling_eV": 4.15, "valence_top_at": "near k = (0.17, 0.5, −0.08)", "conduction_bottom_at": "zone-boundary point k = (1, 0, 0)", "valence_spin_splitting_meV": 0, "valence_spin_splitting_coefficient_α_eV_Å": 0, "conduction_spin_splitting_meV": 0, "conduction_spin_splitting_coefficient_α_eV_Å": 0}, "structure": {"cell": {"a": 19.227, "b": 5.179, "c": 10.797, "beta": 112.81}, "sites": [["C", "8f", 0.0916, 0.195, 0.5533], ["C", "8f", 0.1319, 0.048, 0.6822], ["C", "8f", 0.1821, 0.2188, 0.7947], ["H", "4c", 0.25, 0.25, 0], ["H", "8f", 0.0531, 0.0716, 0.4753], ["H", "8f", 0.0601, 0.358, 0.5691], ["H", "8f", 0.0902, 0.0426, 0.2142], ["H", "8f", 0.1177, 0.4367, 0.4256], ["H", "8f", 0.1663, 0.1091, 0.1686], ["H", "8f", 0.1695, 0.1615, 0.4606], ["H", "8f", 0.1887, 0.3984, 0.574], ["O", "4e", 0, 0.3338, 0.25], ["O", "8f", 0.0491, 0.303, 0.8442], ["O", "8f", 0.1931, 0.4477, 0.7772], ["O", "8f", 0.2132, 0.104, 0.9112], ["N", "4e", 0, 0.5749, 0.25], ["N", "8f", 0.1459, 0.3038, 0.4995]], "relaxed_in": "r²SCAN+rVV10", "starting_structure": "a measured one from the Crystallography Open Database"}, "ground_state": {"method": "r²SCAN+rVV10", "program": "dft", "energy_above_hull_meV_per_atom": 236, "magnetic_order": "none"}, "notes_on_the_results": {"notes": ["Without the coupling, neither edge is a threefold level that lies clear of the other bands, so no split-off energy is given.", "The remaining notes are on the crystal's structure and ground state.", "Its volume ends 6% smaller than in the measured structure from which it began. The calculation leaves out thermal and zero-point expansion."]}, "run_times": {"this_property": ["r²SCAN single point, 2 runs (62 atoms): 7 s (24 k-points) and 18 s (80 k-points) on 16 vCPUs (Intel Xeon).", "r²SCAN single point with band energies, 2 runs (62 atoms, 24 k-points): 19 s (bands at 30 k-points) and 24 s (bands at 62 k-points) on 16 vCPUs (Intel Xeon).", "r²SCAN+SOC single point with band energies (62 atoms, 24 k-points, with a search for the band edges over many further k-points): 43 s on 16 vCPUs (Intel Xeon).", "Together these used 30 vCPU-minutes."]}}